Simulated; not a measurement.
{"formula": "LaMnAs2", "space_group": "I4/mmm", "property": "altermagnetism and spin splitting", "method": {"name": "r²SCAN", "program": "dft", "known_error": "Its classing of a given order agreed with a second analysis for all 137 antiferromagnets in our tests, so it is as sure as the calculated order and structure."}, "notes": ["These values belong to the calculated collinear order, which may well not be the real one, and another order would have others.", "In the calculated order, spins are opposed in all of the Mn–Mn pairs at 2.92 Å and in none at 4.12 Å. The real crystal's pattern can be another.", "The remaining notes are on the crystal's structure and ground state.", "A non-collinear magnetic order, of which none was calculated, may be lower.", "r²SCAN can give a metal moments that are too large, or that the real one lacks, and can choose the wrong order."], "caution": "The crystal's structure or ground state is in some doubt; see the notes after the results.", "values": {"is_altermagnet": false, "largest_spin_moment_within_a_sphere_μB": 3.82}, "structure": {"cell": {"a": 4.123, "c": 20.979}, "sites": [["La", "4e", 0, 0, 0.1059], ["Mn", "4d", 0, 0.5, 0.25], ["As", "4c", 0, 0.5, 0], ["As", "4e", 0, 0, 0.3229]], "relaxed_in": "r²SCAN", "starting_structure": "a calculated one from the Alexandria database"}, "ground_state": {"method": "r²SCAN", "program": "dft", "energy_above_hull_meV_per_atom": 86, "magnetic_order": "antiferromagnetic"}, "notes_on_the_results": {"notes": ["It isn't an altermagnet, since a translation takes one spin's atoms to the other's, which makes the two spins' bands the same at every k-point. None of the orders that were searched is one.", "The remaining notes are on the crystal's structure and ground state.", "Against the structure on which the magnetic orders were first compared, the lowest one's relaxation strains the crystal by up to 2.1% and shifts atoms by up to 0.11 Å."]}}